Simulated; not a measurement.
{"formula": "Mg2RuSi", "space_group": "P6_3/mmc", "property": "electric field gradients and quadrupole couplings", "method": {"name": "r²SCAN", "program": "dft", "known_error": "In our tests on 74 crystals, 83 quadrupole couplings of various elements lay typically 10% from the measured ones, and within 25% four times in five, though small ones can be far off."}, "notes": ["The gradients are for atoms at rest. Vzz is the tensor's principal value of largest size. A coupling is the size of eQVzz/h, for the isotope's tabulated quadrupole moment Q (Stone, IAEA, INDC(NDS)-0833, 2021)."], "caution": "Some of these results are doubtful; see the notes after them.", "structure": {"cell": {"a": 4.138, "c": 9.085}, "sites": [["Mg", "4f", "1/3", "2/3", 0.584], ["Ru", "2c", "1/3", "2/3", 0.25], ["Si", "2b", 0, 0, 0.25]], "relaxed_in": "r²SCAN", "starting_structure": "a calculated one from the Alexandria database"}, "values": {"sites": {"Mg": {"Vzz_1e21_V_per_m2": -0.35, "asymmetry": 0.0, "Vzz_axis": "along c (along its bonds to Mg and Ru)", "isotope": "25Mg", "quadrupole_coupling_size_MHz": 1.7, "highest_NQR_line_MHz": 0.51}, "Ru": {"Vzz_1e21_V_per_m2": -6.32, "asymmetry": 0.0, "isotope": "101Ru", "quadrupole_coupling_size_MHz": 70.3, "highest_NQR_line_MHz": 21.1}, "Si": {"Vzz_1e21_V_per_m2": 6.87, "asymmetry": 0.0}}}, "ground_state": {"method": "r²SCAN", "program": "dft", "energy_above_hull_meV_per_atom": 45, "magnetic_order": "none"}, "notes_on_the_results": {"notes": ["At Ru and Si, a coarser mesh of k-points may change the gradient by up to a quarter, or by 0.04 × 10²¹ V/m² where it is small."]}, "run_times": {"this_property": ["r²SCAN single point with electric field gradients (8 atoms, 3,600 k-points): 7 s on 16 vCPUs (AMD EPYC).", "r²SCAN single point with electric field gradients (8 atoms, 1,575 k-points): 12 s on 4 vCPUs (AMD EPYC).", "Together these used 2.7 vCPU-minutes."]}}